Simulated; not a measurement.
{"formula": "Ca3Rh2Ga3", "space_group": "Pnma", "property": "electric field gradients and quadrupole couplings", "method": {"name": "r²SCAN", "program": "dft", "known_error": "In our tests on 74 crystals, 83 quadrupole couplings of various elements lay typically 10% from the measured ones, and within 25% four times in five, though small ones can be far off."}, "notes": ["The gradients are for atoms at rest. Vzz is the tensor's principal value of largest size. A coupling is the size of eQVzz/h, for the isotope's tabulated quadrupole moment Q (Stone, IAEA, INDC(NDS)-0833, 2021). A site's number counts its element's sites in the structure's order."], "caution": "Some of these results are doubtful; see the notes after them.", "structure": {"cell": {"a": 8.059, "b": 14.789, "c": 5.835}, "sites": [["Ca", "4c", 0.1994, 0.25, 0.1187], ["Ca", "8d", 0.0475, 0.1085, 0.6162], ["Rh", "8d", 0.1082, 0.5956, 0.8987], ["Ga", "4c", 0.3555, 0.25, 0.5773], ["Ga", "8d", 0.1801, 0.0404, 0.1283]], "relaxed_in": "r²SCAN", "starting_structure": "a calculated one from the Materials Project"}, "values": {"sites": {"Ca1": {"Vzz_1e21_V_per_m2": 3.84, "asymmetry": 0.19, "isotope": "43Ca", "quadrupole_coupling_size_MHz": 3.79, "highest_NQR_line_MHz": 0.809}, "Ca2": {"Vzz_1e21_V_per_m2": -3.1, "asymmetry": 0.38, "isotope": "43Ca", "quadrupole_coupling_size_MHz": 3.06, "highest_NQR_line_MHz": 0.647}, "Rh": {"Vzz_1e21_V_per_m2": -4.27, "asymmetry": 0.59}, "Ga1": {"Vzz_1e21_V_per_m2": -9.37, "asymmetry": 0.46, "Vzz_axis": "along b", "isotope": "69Ga", "quadrupole_coupling_size_MHz": 38.8, "highest_NQR_line_MHz": 20.0}, "Ga2": {"Vzz_1e21_V_per_m2": 11.1, "asymmetry": 0.66, "Vzz_axis": "at 85° to its shortest bond (to Rh)", "isotope": "69Ga", "quadrupole_coupling_size_MHz": 45.9, "highest_NQR_line_MHz": 24.5}}}, "ground_state": {"method": "r²SCAN", "program": "dft", "energy_above_hull_meV_per_atom": 11, "magnetic_order": "none"}, "notes_on_the_results": {"notes": ["By Löwdin's projections, Ga1's p orbital along the axis of Vzz holds 0.91 electrons, and the two across it 0.85 each on average; Ga2's p orbital along the axis of Vzz holds 0.68 electrons, and the two across it 0.79 each on average. These counts move charge from anions to cations, so they compare only between sites with like neighbours, and to about 0.03 electron. In our tests an imbalance of under 0.2 electron followed the gradient poorly.", "At Ca1, Ca2 and Rh, a coarser mesh of k-points may change the gradient by up to a quarter, or by 0.04 × 10²¹ V/m² where it is small."]}, "run_times": {"this_property": ["r²SCAN single point with electric field gradients, 2 runs (32 atoms): 28 s (105 k-points) and 57 s (168 k-points) on 16 vCPUs (AMD EPYC).", "r²SCAN single point (32 atoms, 120 k-points): 52 s on 16 vCPUs (AMD EPYC).", "Together these used 37 vCPU-minutes."]}}